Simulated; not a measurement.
{"formula": "LaCoGe3", "space_group": "I4mm", "property": "relaxed structure and ground state", "method": {"name": "PBE+D3", "program": "dft", "in_general": "The crystal is relaxed with density functional theory in a plane-wave PAW code, using PBE+D3, with spin. That is PBE, a GGA functional, with the D3(BJ) correction for dispersion forces. DFT starts from a learned potential's guess (PET-MAD or PET-OMat) where that lies near the starting structure, and from the starting structure too where the guess goes far. A few collinear magnetic orders are tried wherever a moment survives, and the relaxation keeps the starting symmetry unless such an order lowers it. All this is at 0 K, for perfectly ordered crystals, without zero-point energy, spin–orbit coupling or a Hubbard U."}, "structure": {"cell": {"a": 4.313, "c": 9.813}, "sites": [["La", "2a", 0, 0, 0], ["Co", "2a", 0, 0, 0.3368], ["Ge", "2a", 0, 0, 0.5697], ["Ge", "4b", 0, 0.5, 0.2429]], "relaxed_in": "PBE+D3", "starting_structure": "a measured one from the Crystallography Open Database", "before_relaxation": {"space_group": "I4mm", "cell": {"a": 4.35, "c": 9.868}, "sites": [["La", "2a", 0, 0, 0], ["Co", "2a", 0, 0, 0.3361], ["Ge", "2a", 0, 0, 0.5659], ["Ge", "4b", 0, 0.5, 0.2353]]}}, "values": {"volume_Å3_per_atom": 18.25, "density_g_per_cm3": 7.56, "formation_energy_eV_per_atom": -0.681, "band_gap_eV": 0.0, "magnetic_order": "none"}, "measured": ["Measured at an unlisted temperature: a = 4.350 Å and c = 9.868 Å (Pecharsky et al., Physical Review B 47, 11839, 1993; COD 1527923). The relaxed volume is 2.2% smaller. In the measured cell, the relaxed fractional coordinates put every atom within 0.04 Å of its measured place."], "notes_on_the_results": {"notes": ["Relaxed LaCoGe₃: space group I4mm, 5 atoms in the primitive cell, 18.25 Å³ per atom, 7.56 g/cm³", "Neighbours: La has 12 Ge (4 at 3.13, 4 at 3.21 and 4 at 3.32 Å) and 5 Co (1 at 3.31 and 4 at 3.44 Å). Co has 5 Ge (1 at 2.28 and 4 at 2.35 Å) and 5 La (1 at 3.31 and 4 at 3.44 Å). Ge1 has 1 Co at 2.28 Å, 4 Ge at 2.75 Å and 4 La at 3.13 Å. Ge2 has 2 Co at 2.35 Å (134° apart), 6 Ge (2 at 2.75 and 4 at 3.05 Å) and 4 La (2 at 3.21 and 2 at 3.32 Å).", "Formation energy: −0.681 eV per atom, from double hcp La (space group P6_3/mmc), ferromagnetic hcp Co (space group P6_3/mmc) and Ge (space group Fd-3m).", "Magnetism: no moments. No lower state came from starting with parallel or opposed spins.", "Band gap (PBE+D3): none, so it is a metal. The density of states at the Fermi level, averaged over about 0.1 eV, is 0.38 per eV per atom."]}, "run_times": {"this_calculation": ["PBE+D3 single point, 12 runs: from 10 s (5 atoms, 400 k-points, light settings) to 48 s (10 atoms, 216 k-points, spin-polarised, light settings) on 4 vCPUs, summing to 4.4 min.", "PBE+D3 relaxation (5 atoms, 400 k-points, 6 steps): 18 s on 4 vCPUs (Intel Xeon).", "PBE+D3 single point with band energies (5 atoms, 512 k-points, bands at 210 k-points): 23 s on 4 vCPUs (AMD EPYC).", "s-dftd3, D3 dispersion energies at several volumes (5 atoms): 1 s on 4 vCPUs (Intel Xeon).", "Together these used 20 vCPU-minutes."]}}